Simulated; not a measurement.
{"formula": "CdInSbTe", "space_group": "R3m", "property": "orbital make-up of the electronic states", "method": {"name": "r²SCAN+rVV10, with Löwdin's projections of the states", "program": "our DFT code", "known_error": "In our tests on 61 crystals, our DFT code and VASP agreed within 0.05 eV on a centre and 1 point on a share nine times in ten, but another choice of orbitals often changes a share by 10 to 60% of itself, and typically moves a centre by 0.1 eV, or by 0.3 for an early metal's d and 0.7 for a metal's p."}, "notes": ["Our DFT code projects the states on free atoms' orbitals, made orthogonal by Löwdin's method, and our own script averages over energy, so counts and shares are approximate.", "A shell's centre is the mean energy of the middle 80% of its filled states, over all its element's atoms, and its marks are the means around their 10% and 90% points. Its count includes its share of the bonds, so a formally empty shell has one too.", "In our tests against measurement (in arXiv:1505.05245 and arXiv:2007.11150), r²SCAN put the d states of Zn and Cd 1.6 to 3.2 eV too high.", "Energies are from the valence-band top, and states are counted down to −17 eV. A shell may have gaps between its marks, so its centre is a mean and needn't be a level. Weight in a distant band can pull a mark far out, and the centre too.", "The shares of the highest filled and the lowest empty state are means over any states that are degenerate with them. Those within 0.3 eV can differ, since a flatter band nearby can outweigh that state.", "The rest of the states lies in shells that aren't named, such as most elements' outer s, or in no orbital, as between the atoms. Most metals' empty p shells aren't projected on, so their neighbours' counts and shares take in part of that weight.", "These states are calculated without spin–orbit coupling, which would split In 5p, Sb 5p and Te 5p, and could mix or swap the make-up of the band edges.", "The remaining notes are on the crystal's structure and ground state.", "The ground state's two gaps alone don't show whether spin–orbit coupling has inverted the bands.", "Without spin–orbit coupling, a narrow gap in r²SCAN+rVV10 of a compound of Sb, Te, Hg or Tl can be too wide as well as too narrow.", "With spin–orbit coupling a gap in r²SCAN+rVV10 is usually too narrow, unless the bands are inverted, so it needn't be nearer the real one than the gap without."], "caution": "Some of these results are doubtful; see the notes after them.", "structure": {"cell": {"a": 4.605, "c": 22.667}, "sites": [["Cd", "3a", 0, 0, 0], ["In", "3a", 0, 0, 0.4961], ["Sb", "3a", 0, 0, 0.123], ["Te", "3a", 0, 0, 0.6218]], "relaxed_in": "r²SCAN+rVV10", "starting_structure": "a calculated one, made by putting other elements into a structure from the Materials Project or the Crystallography Open Database and relaxing it with the learned potential PET-OMat"}, "values": {"filled_shells": {"Cd 4d": {"electrons_per_atom": 10.0, "centre_eV": -8.65, "lower_mark_eV": -9.0, "upper_mark_eV": -8.3}, "In 5s": {"electrons_per_atom": 1.1, "centre_eV": -5.85, "lower_mark_eV": -10.1, "upper_mark_eV": -3.2}, "In 5p": {"electrons_per_atom": 1.8, "centre_eV": null, "lower_mark_eV": null, "upper_mark_eV": -1.0}, "Sb 5s": {"electrons_per_atom": 1.5, "centre_eV": -9.05, "lower_mark_eV": -10.0, "upper_mark_eV": -5.4}, "Sb 5p": {"electrons_per_atom": 3.7, "centre_eV": -2.12, "lower_mark_eV": -5.2, "upper_mark_eV": -0.7}, "Te 5s": {"electrons_per_atom": 1.8, "centre_eV": -11.23, "lower_mark_eV": -11.6, "upper_mark_eV": -7.8}, "Te 5p": {"electrons_per_atom": 4.9, "centre_eV": -2.49, "lower_mark_eV": -4.8, "upper_mark_eV": -1.0}}, "shares_within_0.3_eV_of_the_valence_band_top_percent": {"Sb 5p": 60, "Te 5p": 24, "In 5p": 12, "Cd 4d": 1, "the rest": 2}, "shares_within_0.3_eV_of_the_conduction_band_bottom_percent": {"In 5s": 34, "Sb 5s": 21, "Sb 5p": 12, "Te 5s": 7, "Te 5p": 5, "In 5p": 2, "the rest": 19}, "shares_of_the_highest_filled_state_percent": {"Sb 5p": 63, "Te 5p": 21, "In 5p": 13, "Cd 4d": 1, "the rest": 2}, "shares_of_the_lowest_empty_state_percent": {"In 5s": 39, "Sb 5s": 24, "Te 5s": 8, "Sb 5p": 5, "the rest": 23}}, "ground_state": {"method": "r²SCAN+rVV10", "program": "our DFT code", "energy_above_hull_meV_per_atom": 17, "magnetic_order": "none"}, "notes_on_the_results": {"notes": ["Part of In 5p lies far down, among the s bands, which pull its lower mark down to −9.9 eV, and can pull its centre too, which comes out at −3.72 eV, so neither is given as a value.", "At the conduction-band bottom the band is so light that few k-points lie near it, so the shares within 0.3 eV of it may be off by 10 points."]}, "run_times": {"this_property": ["Our DFT code, r²SCAN+rVV10 single point with density of states (4 atoms, 8×8×8 k-mesh, 14×14×14 k-mesh for the density of states): 11 s on 16 vCPUs (AMD EPYC)."]}}